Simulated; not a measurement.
{"what": "One Ar atom of 50 eV hits bare monoclinic HfO₂(-111), at 55° from the normal, as an ion from a plasma would", "aimed_at": "point 1 of an evenly scattered sequence, travelling at 198° from the x axis", "series": "Other records change one of the energy, the projectile, the angle, the aim and the surface.", "method": "Born–Oppenheimer dynamics on r²SCAN forces from plane-wave PAW DFT in VASP, at a cutoff of 400 eV, with the PAW files O_GW_new, Hf_sv_GW and Ar_GW, the Γ point, Gaussian smearing of 0.08 eV and no dipole correction. Our script moved the atoms by velocity Verlet, with a varying time step. The slab was relaxed in r²SCAN, to forces of 0.03 eV/Å, and starts at rest, with no thermal or zero-point motion. The Ar arrives as a neutral atom with 50 eV far from the surface, and stands for an ion that has been neutralised on its way in. The atoms at the slab's back are on weak springs, with friction and a mass of at least 16 daltons, so that they take up the shock as a deep solid would. Atoms over 4.6 Å to the side of the first contact have a weaker friction, which takes up what would have spread sideways, unless the projectile has touched them or they're off their sites. Spin-polarised states are tried as atoms come loose. They're also tried every 70 steps while a bond is broken. From 98 fs on, up to 32 more trials come every four steps while a recoil of B, C, N, O, S, Se, Mo or W that has been torn from its bonds has no moment, or has come back with a high spin (when a lower one is tried), and up to 20 of them every ten steps while a bond is broken and there's no spin. A torn recoil counts as loose. If a trial's state is lower, and the atom or group that gains the moment is loose, that gets the difference back as motion, having been pulled back by too high a state. Otherwise the difference is lost. Whatever comes clear of the slab is taken out of the cell, and its energy is corrected for the rest of its way by calculating it and the slab apart. The run ends 60 fs after the last atom had 1 eV or was on its way out, or at a limit of time or steps. It goes on for up to 510 fs after the hardest collision while a halogen, or a projectile heavier than He, is driven in and most of the energy is potential, since it may then rebound. If a bond has changed, an atom other than H is over 2 Å from its place, or the slab has gained or lost an atom, it's then relaxed with its back held, which is a sudden quench.", "surface": "The slab was cut from the bulk crystal, with 3 trilayers, of which the lowest is held. Its back is bare and relaxed. For this impact it was thickened by 3.2 Å of its crystal. The cell is Hf₄₈O₉₆, over 131 Å², and 12.0 Å thick. Here only 27 atoms count as its back, and the rest are free.", "known_errors": "This is one trajectory, and no yield or mean. The first collision changes smoothly with the aim and the energy, but what leaves and what damage stays can change wholly with a shift of a few tenths of an Å, as a real surface's vibrations would bring. The surface is undamaged, where one under a plasma is soon disordered. The electrons stay in their ground state, so an ion's neutralisation energy and any heating of the electrons are left out. Along the part of its path that lies no more than 1 Å outside the slab, Lindhard and Scharff's formula puts the projectile's loss to them at 4.2 eV (8% of its energy), which is only a rough guide for so slow an atom, and ignores the slab's gap, which should lessen it. The usual cells' sizes and frictions were tested with the learned potential NEP89 and a ZBL repulsion, on 780 impacts of Ar at 25 to 75 eV on 13 surfaces, against cells of about 800 to 1,500 atoms, which for the amorphous ones were wider but no deeper. The projectile's fate was the same in 97%, and the energy that it kept differed by a mean 0.4% of the impact's. Where either cell lost an atom off its top, both lost as many in about 70%. The counts of broken bonds differed by 28% of their mean. This sort of impact hasn't been checked against measurements.", "depths": "Depths count down from the host's top, which is the highest atom of its own elements in the slab at rest, outside any loose molecule, and are negative above that. Bonds are judged by distance.", "first_atoms_near_the_line_of_flight_in_r²SCAN": [{"atom": "Hf", "depth_Å": 1.18, "off_the_line_by_Å": 1.8, "bonded_to": "6 O", "its_shortest_bond_Å": 2.0, "Bader_charge_e": 2.62}, {"atom": "O", "depth_Å": 0.44, "off_the_line_by_Å": 1.58, "bonded_to": "3 Hf", "its_shortest_bond_Å": 2.08, "Bader_charge_e": -1.32}, {"atom": "O", "depth_Å": 1.97, "off_the_line_by_Å": 1.48, "bonded_to": "4 Hf", "its_shortest_bond_Å": 2.11, "Bader_charge_e": -1.35}, {"atom": "Hf", "depth_Å": 1.43, "off_the_line_by_Å": 0.89, "bonded_to": "7 O", "its_shortest_bond_Å": 1.98, "Bader_charge_e": 2.62}], "outcome_in_r²SCAN": "The Ar is reflected, and keeps 9.24 eV (18.5% of its energy). Knocked off the top: O. Once relaxed, the slab's remaining atoms are within 0.3 Å of their places, and no bond between them is broken or new.", "the_trajectory_in_r²SCAN": {"fs": 174, "steps": 148, "the_projectile's_greatest_depth_Å": 0.01, "its_closest_approaches_Å": {"Hf": 1.93, "O": 1.39}, "falls_to_a_lower_electronic_state": ["0.16 eV at 64 fs"], "what_came_clear": [{"what": "O", "through": "the top", "clear_after_fs": 109, "from_depths_Å": [0.0], "kinetic_energy_far_away_eV": 15.88, "degrees_from_the_normal": 72, "cost_of_the_rest_of_its_way_when_taken_out_eV": 0.8}, {"what": "Ar", "through": "the top", "clear_after_fs": 115, "kinetic_energy_far_away_eV": 9.24, "degrees_from_the_normal": 20, "turned_by_degrees": 112, "cost_of_the_rest_of_its_way_when_taken_out_eV": 0.02}], "greatest_kinetic_energy_of_one_of_the_slab's_atoms_eV": {"O": {"in_the_trajectory": 20.79, "from_a_head-on_collision_of_two_free_atoms": 40.84}, "Hf": {"in_the_trajectory": 3.12, "from_a_head-on_collision_of_two_free_atoms": 29.89}}, "where_the_energy_is_at_the_end_eV": {"the_motion_of_all_that_left": 25.12, "the_motion_of_all_that_stayed": 5.71, "potential_energy": 17.21, "taken_up_by_friction": 1.91, "lost_in_changes_of_electronic_state": 0.16, "lost_by_the_total's_error": -0.11}, "some_steps": {"columns": ["fs", "the projectile's depth, Å", "its kinetic energy, eV", "its nearest atom, Å", "the slab's kinetic energy, eV", "the potential energy, eV"], "rows": [[0.8, -2.89, 50.03, "O 3.40", 0.0, -0.03], [5.0, -2.51, 50.04, "O 3.16", 0.0, -0.03], [9.2, -2.14, 50.04, "O 3.06", 0.0, -0.03], [13.4, -1.77, 50.03, "O 3.08", 0.0, -0.02], [17.6, -1.4, 49.79, "O 2.65", 0.0, 0.22], [21.8, -1.03, 48.31, "Hf 2.26", 0.03, 1.67], [26.1, -0.69, 44.43, "Hf 1.98", 0.22, 5.39], [30.6, -0.41, 41.73, "O 1.94", 0.98, 7.33], [44.9, 0.0, 24.81, "O 1.42", 5.57, 19.7], [46.1, 0.01, 21.27, "O 1.39", 7.72, 21.1], [61.8, -0.21, 6.93, "Hf 1.96", 24.88, 18.14], [81.9, -1.28, 9.27, "Hf 2.75", 26.31, 14.07], [110.0, -3.05, 9.26, "O 4.17", 6.12, 17.88], [152.9, null, null, null, 5.84, 17.44]]}}, "the_hardest_collision": {"about": "The step with the greatest force on the projectile, before anything had left. Its potential energy counts from the slab at rest and the projectile far away, and is a single point in each method on r²SCAN's structures.", "fs": 46.1, "depth_Å": 0.01, "nearest_atom": "O", "distance_Å": 1.39, "r²SCAN_force_eV_per_Å": 36.4, "the_projectile's_kinetic_energy_eV": 21.27, "potential_energy_eV": {"r²SCAN": 21.1, "r²SCAN+rVV10": 20.86, "PBEsol": 19.89, "RPBE": 21.96}, "the_methods'_spread": "2.07 eV, which is 4% of the impact's energy"}, "afterwards": {"about": "The slab was relaxed in r²SCAN to forces of 0.05 eV/Å, which can leave a few tenths of an eV of strain. The lasting energy is that of this slab, and of each atom or group that was taken out, relaxed and at rest, over the untouched slab's and the free projectile's. The other methods' are single points on r²SCAN's structures.", "lasting_energy_eV (negative is downhill)": {"r²SCAN": 9.54, "r²SCAN+rVV10": 9.61, "PBEsol": 9.93, "RPBE": 9.12}, "methods_on_its_sign": "they agree", "starting_places_with_no_like_atom_within_1_Å": "1 O", "net_moment_before_and_after_μB": [0.0, 2.0]}, "starting_structure": {"about": "36 atoms at and beneath the first contact, relaxed in r²SCAN. All places are in Cartesian Å, with x and y from the aim, and z from the host's top. The line of flight crosses x = y = 0 at z = 2.00.", "cell": [[11.87, 0.0, 0.0], [-4.945, 11.033, 0.0], [0.0, 0.0, 26.0]], "r²SCAN_gap_on_these_k-points_eV": 4.42, "atoms": ["O 0.83 2.14 0.00", "O 0.17 -5.21 0.00", "O -2.49 -2.45 -0.44", "O 3.78 1.22 -0.44", "O -1.83 4.90 -0.44", "O -1.90 1.15 -0.56", "O 3.71 -2.53 -0.56", "Hf -0.69 3.01 -0.90", "Hf -1.35 -4.34 -0.90", "Hf 4.92 -0.66 -0.90", "O -0.06 -2.66 -0.96", "O 0.60 4.69 -0.96", "O 0.72 -0.34 -1.17", "Hf -1.30 -0.92 -1.18", "Hf 1.92 1.33 -1.43", "Hf -4.34 -2.35 -1.43", "Hf 1.85 -2.13 -1.48", "Hf -3.76 1.55 -1.48", "O -3.33 -0.46 -1.97", "O 2.93 3.22 -1.97", "O 2.27 -4.14 -1.97", "O 3.08 -0.56 -2.18", "O -2.53 3.12 -2.18", "O -3.19 -4.23 -2.18", "O 0.24 2.26 -2.50", "O -1.24 -1.28 -3.14", "O 1.46 -2.20 -3.54", "O -4.14 1.48 -3.54", "O 2.26 1.37 -3.76", "O -4.00 -2.31 -3.76", "Hf -2.99 -0.39 -4.08", "O -1.72 1.22 -4.22", "Hf 2.77 -0.61 -4.30", "Hf 0.22 1.81 -4.49", "Hf -0.30 -2.14 -4.77", "O 0.70 -0.19 -5.07"]}, "run_times": ["r²SCAN relaxation in VASP (144 atoms): 2,528 s on 32 vCPUs (Intel Xeon).", "single points of a free atom or molecule in VASP, in several spin states (r²SCAN), 2 runs (1 atoms): 32 to 85 s each on 16 vCPUs (AMD EPYC).", "a leg of a r²SCAN trajectory in VASP, 7 runs (145 atoms): 7,381 to 26,013 s each on 32 vCPUs (AMD EPYC, Intel Xeon).", "r²SCAN relaxation in VASP, after an impact (143 atoms): 5,292 s on 32 vCPUs (AMD EPYC).", "single points in VASP (r²SCAN, r²SCAN+rVV10, PBEsol, RPBE), 3 runs (143 to 145 atoms): 516 to 1,330 s each on 32 vCPUs (AMD EPYC, Intel Xeon).", "single points of a free atom or molecule in VASP, in several spin states (r²SCAN, r²SCAN+rVV10, PBEsol, RPBE), 2 runs (1 atoms): 54 to 234 s each on 16 vCPUs (AMD EPYC).", "r²SCAN single point in VASP, with Bader's charges by critic2 (144 atoms): 340 s on 32 vCPUs (Intel Xeon)."]}